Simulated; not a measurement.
{"formula": "Th2CuC2", "space_group": "I4/mmm", "property": "orbital make-up of the electronic states", "method": {"name": "r²SCAN, with Löwdin's projections of the states", "program": "our DFT code", "known_error": "In our tests on 61 crystals, our DFT code and VASP agreed within 0.05 eV on a centre and 1 point on a share nine times in ten, but another choice of orbitals often changes a share by 10 to 60% of itself, and typically moves a centre by 0.1 eV, or by 0.3 for an early metal's d and 0.7 for a metal's p."}, "notes": ["Our DFT code projects the states on free atoms' orbitals, made orthogonal by Löwdin's method, and our own script averages over energy, so counts and shares are approximate.", "A shell's centre is the mean energy of the middle 80% of its filled states, over all its element's atoms, and its marks are the means around their 10% and 90% points. Its count includes its share of the bonds, so a formally empty shell has one too.", "Energies are from the Fermi level, and states are counted down to −12 eV, or −17 for Th 6d and C 2p. A shell may have gaps between its marks, so its centre is a mean and needn't be a level. Weight in a distant band can pull a mark far out, and the centre too.", "Densities of states are of both spins, and are converged to about 5%, except beside narrow peaks and in dips. Those at the Fermi level are averaged over about 0.1 eV, so beside a steep edge they take in its tail.", "The rest of the states lies in shells that aren't named, such as most elements' outer s, or in no orbital, as between the atoms. Most metals' empty p shells aren't projected on, so their neighbours' counts and shares take in part of that weight.", "The d shell of Th is wide enough to take in part of the neighbours' states, so its weight in the filled states and at the Fermi level can be too high.", "The f shell of Th is empty in the free atom, so its count is mixed in from other states, and its weight in the filled states and at the Fermi level depends much on the projection.", "These states are calculated without spin–orbit coupling, which would split Th 5f and Th 6d."], "values": {"filled_shells": {"Th 6d": {"electrons_per_atom": 2.5, "centre_eV": null, "lower_mark_eV": null, "upper_mark_eV": -0.9}, "Th 5f": {"electrons_per_atom": 0.5, "centre_eV": -2.03, "lower_mark_eV": -6.4, "upper_mark_eV": -0.3}, "Cu 3d": {"electrons_per_atom": 9.5, "centre_eV": -3.73, "lower_mark_eV": -4.4, "upper_mark_eV": -2.4}, "C 2p": {"electrons_per_atom": 3.2, "centre_eV": -2.39, "lower_mark_eV": -4.5, "upper_mark_eV": -1.0}}, "states_at_the_fermi_level_per_eV_per_atom": 0.46, "mean_states_per_eV_per_atom_in_ranges_from_the_fermi_level": {"−1.5 to 0 eV": 0.49, "−0.3 to 0 eV": 0.38, "0 to 0.3 eV": 0.54, "0 to 1.5 eV": 0.42}, "shares_at_the_fermi_level_percent": {"Th 6d": 40, "Th 5f": 23, "C 2p": 20, "Cu 3d": 4, "the rest": 13}, "states_at_the_fermi_level_per_eV_per_atom_of_its_element": {"Th 6d": 0.47, "Th 5f": 0.26, "Cu 3d": 0.1, "C 2p": 0.23}}, "structure": {"cell": {"a": 3.808, "c": 12.382}, "sites": [["Th", "4e", 0, 0, 0.351], ["Cu", "2a", 0, 0, 0], ["C", "4e", 0, 0, 0.1575]], "relaxed_in": "r²SCAN", "starting_structure": "a calculated one from the Alexandria database"}, "ground_state": {"method": "r²SCAN", "program": "our DFT code", "energy_above_hull_meV_per_atom": 0, "magnetic_order": "none"}, "notes_on_the_results": {"notes": ["Part of Th 6d lies far down, among the s bands, which pull its lower mark down to −8.5 eV, and can pull its centre too, which comes out at −2.92 eV, so neither is given as a value.", "Within 1.5 eV of the Fermi level the density of states, per eV and atom and averaged over about 0.1 eV, is highest (1.38) at the lower end of that range. Within 1.5 eV of the Fermi level it is lowest (0.20) at −0.55 eV."]}, "run_times": {"this_property": ["Our DFT code, r²SCAN single point with density of states (5 atoms, 10×10×10 k-mesh, 18×18×18 k-mesh for the density of states): 20 s on 16 vCPUs (Intel Xeon)."]}}